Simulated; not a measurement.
{"formula": "HoNi2P2", "space_group": "I4/mmm", "property": "plasma frequency and Fermi velocity", "method": {"name": "r²SCAN", "program": "Our DFT code and BoltzTraP2 26.3.1", "known_error": "In our tests on 28 metals, its plasma frequencies missed the measured ones by 13% in the median and were mostly too high, most of all in the magnets Fe and FeSn, at 1.7 and 2.6 times the measured."}, "notes": ["BoltzTraP2 interpolated the bands from 264 irreducible k-points. The sums over the Fermi surface are at 300 K, without spin–orbit coupling. The plasma frequency is Drude's, unscreened. All electrons are taken to have one mean free path λ, which isn't calculated. Correlations that make electrons heavier are left out.", "The remaining notes are on the crystal's structure and ground state.", "Ho is calculated as trivalent, with its 4f electrons held in the core, so their moment and levels are left out. Its PAW file is pslibrary's, regenerated with an added f projector that was set by agreement with VASP."], "structure": {"cell": {"a": 3.847, "c": 9.284}, "sites": [["Ho", "2a", 0, 0, 0], ["Ni", "4d", 0, 0.5, 0.25], ["P", "4e", 0, 0, 0.3764]], "relaxed_in": "r²SCAN", "starting_structure": "a measured one from the Crystallography Open Database"}, "values": {"plasma_frequency_eV": 4.23, "rms_fermi_velocity_1e5_m_per_s": 5.55, "resistivity_times_mean_free_path_1e-16_ohm_m2": 15.8, "lowest_plasma_frequency_eV": 4.04, "highest_plasma_frequency_eV": 4.59, "resistivity_times_mean_free_path_along_best_axis_1e-16_ohm_m2": 13.2, "resistivity_times_mean_free_path_along_worst_axis_1e-16_ohm_m2": 17.5}, "ground_state": {"method": "r²SCAN", "program": "our DFT code", "energy_above_hull_meV_per_atom": 0, "magnetic_order_without_4f_moments": "none"}, "notes_on_the_results": {"notes": ["The plasma frequency is 4.04 eV in the ab plane and 4.59 along c, with a root mean square of 4.23. On their own k-mesh, these sums have 0.31 states per eV and atom at the Fermi level.", "The resistivity times λ is 17.5 × 10⁻¹⁶ Ω m² in the ab plane and 13.2 along c, with a harmonic mean of 15.8."]}, "run_times": {"this_property": ["Our DFT code, r²SCAN single point with band energies, 3 runs (5 atoms, 600 k-points): from 5 s (bands at 108 k-points) to 12 s (bands at 320 k-points) on 4 vCPUs, summing to 28 s.", "BoltzTraP2, band interpolation and Boltzmann transport, 2 runs (5 atoms, 3 bands): 5 s (108 irreducible k-points) and 5 s (264 irreducible k-points) on 4 vCPUs (AMD EPYC).", "Together these used 2.5 vCPU-minutes."]}}